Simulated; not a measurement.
{"formula": "CsTlGeS3", "space_group": "P-1", "property": "spin–orbit splittings at the band edges", "method": {"name": "r²SCAN with spin–orbit coupling", "program": "dft", "known_error": "In our tests on 11 semiconductors with no atom heavier than tellurium, r²SCAN's split-off energies were typically 5% under the measured ones (in Carrier and Wei, arXiv:cond-mat/0403409), while its gaps are usually too narrow, and its spin splittings have had only one test against measurement (Sakano et al., arXiv:1205.3005)."}, "notes": ["The bands, and so the gap, were made self-consistent with spin–orbit coupling, with no atom moved.", "The crystal has an inversion, which with time reversal keeps every level twofold, so no band's spins are split.", "Coordinates of k are in the reciprocal axes of the conventional cell.", "The remaining notes are on the crystal's structure and ground state.", "The gap in r²SCAN+rVV10 is typically 20 to 30% too narrow, by our tests."], "values": {"r²SCAN_gap_without_the_coupling_eV": 2.16, "r²SCAN_gap_with_the_coupling_eV": 2.13, "valence_top_at": "zone-boundary point k = (0.5, 0.5, 0.5)", "conduction_bottom_at": "near k = (0, 0, 0.33)", "valence_spin_splitting_meV": 0, "valence_spin_splitting_coefficient_α_eV_Å": 0, "conduction_spin_splitting_meV": 0, "conduction_spin_splitting_coefficient_α_eV_Å": 0}, "structure": {"cell": {"a": 6.928, "b": 7.312, "c": 8.584, "alpha": 75.31, "beta": 66.42, "gamma": 65.48}, "sites": [["Cs", "2i", 0.2199, 0.4214, 0.1721], ["Tl", "2i", 0.4098, 0.8108, 0.382], ["Ge", "2i", 0.1223, 0.9522, 0.8098], ["S", "2i", 0.1508, 0.1753, 0.5889], ["S", "2i", 0.2404, 0.9887, 0.0102], ["S", "2i", 0.2896, 0.643, 0.743]], "relaxed_in": "r²SCAN+rVV10", "starting_structure": "a calculated one from the Open Quantum Materials Database"}, "ground_state": {"method": "r²SCAN+rVV10", "program": "dft", "energy_above_hull_meV_per_atom": 0, "magnetic_order": "none"}, "notes_on_the_results": {"notes": ["Without the coupling, neither edge is a threefold level that lies clear of the other bands, so no split-off energy is given."]}, "run_times": {"this_property": ["r²SCAN single point (12 atoms, 36 k-points): 15 s on 4 vCPUs (Intel Xeon).", "r²SCAN single point (12 atoms, 120 k-points): 18 s on 16 vCPUs (Intel Xeon).", "r²SCAN single point with band energies, 2 runs (12 atoms, 36 k-points): 9 s (bands at 39 k-points) and 18 s (bands at 126 k-points) on 16 vCPUs (Intel Xeon).", "r²SCAN single point with band energies (12 atoms, 36 k-points, bands at 15 k-points): 14 s on 4 vCPUs (Intel Xeon).", "r²SCAN+SOC single point with band energies (12 atoms, 36 k-points, with a search for the band edges over many further k-points): 24 s on 16 vCPUs (Intel Xeon).", "Together these used 20 vCPU-minutes."]}}